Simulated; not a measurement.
{"film": "amorphous ZnSnO₃", "guest": "Al", "method": "Plane-wave PAW DFT in our DFT code, at Γ, in fixed periodic cells with one added atom of the guest. Many starts were proposed by a learned potential, and r²SCAN found every structure here, with a cutoff of 330 eV, coarse grids and a held total spin. Energies are single points at those structures, with a free spin and the program's search for lower electronic states, in r²SCAN, r²SCAN+rVV10 and PBEsol at 570 eV, and in HSE06 and DD-PBE0 at 510 eV. (The cutoffs are smooth, and the program's warnings quote their upper ends, 10% higher.) Another method may prefer another site, spin or path than r²SCAN's. DD-PBE0 is PBE0 with 1/ε∞ of exact exchange, here 0.24. A full shell with a wide gap was tested for a magnetic state only in r²SCAN. There is no spin–orbit coupling, and no thermal or zero-point term. A cell's highest filled and lowest empty Kohn–Sham levels are given where they lie at the guest, shifted for its images, which can put them outside the gap.", "cells": "The film is modelled by 6 periodic cells, with no surface, which were chosen from 8 for a low energy and a wide gap. First the learned potential PET-MAD-S 1.6 quenched them from the melt at a median rate of about 60 K/ps, with springs to keep hot anions from pairing. r²SCAN, in an earlier build of our DFT code, then aged each by keeping whichever of over 100 local disturbances lowered it, and r²SCAN+rVV10 relaxed it to zero stress. This record uses 2 of them.", "check_against_measurements": "We found no measured energy of solution or charge level to check these against. Ten ions' bonds in silica, two silicate glasses and As₂Se₃ were a mean of 3.7% from those in X-ray absorption, and mostly too long, which missed our mark of 3%. The measured ions have compensating charges nearby, which these lack, and six are in a glass of another composition.", "known_errors": "Cells scatter by a median 0.14 eV, and in 10 trials another seed's first search moved the stablest energy by a mean of 0.15 eV (each about 6% of a typical one), and at worst by 0.65 eV. In cells four times as large, 9 energies at charge +1 moved by a mean of 0.02 eV (about 1%), 16 at +2 by 0.10 eV (2%), and 10 at higher charges by 0.25 eV (5%), and at worst by 0.53 eV. About a tenth of charged sites have a potential that is centred away from the guest, and can be further off. VASP's r²SCAN, at the same structures, differed from 21 energies of solution by a mean of 0.04 eV (1.5%). A search twice as hard found a site over 0.1 eV lower for 16 of 81 charges, and ended that much higher for 3. Real films have rarer and deeper sites, and other defects, than a few small cells do, and their density may differ.", "film_alone": {"atoms_in_a_cell": {"O": 63, "Sn": 21, "Zn": 21}, "density_g_per_cm3": 6.42, "r²SCAN_permittivity_at_Γ_as_a_median_of_three_cells": {"static": 15.03, "optical": 4.12}, "gap_at_Γ_eV": {"r²SCAN": 1.27, "r²SCAN+rVV10": 1.23, "PBEsol": 0.72, "HSE06": 2.41, "DD-PBE0": 3.04}}, "definitions": "An energy of solution is that of moving one atom from its own crystal (fcc Al, relaxed in each semilocal method on a dense mesh), or from the vacuum, to the lowest site found in a cell. Any electrons go to or from the middle of that method's gap. A real contact sets another Fermi level, and each eV higher adds the charge × 1 eV, so a negative energy needn't mean that the metal dissolves. A charge is the whole cell's, and needn't be the guest's oxidation state. Its images are corrected by Kumagai and Oba's scheme. Charges from 0 to +3 were tried. A learned potential relaxed over 100 starts in a cell, in its voids and its bonds, and at each charge r²SCAN relaxed the lowest few and some others. In cell 1 r²SCAN also started from low sites found there for Ir and Co. In cell 2 r²SCAN also started from low sites found there for Co and Ir. The guest replaces no atom, so a slow reaction with the film could end lower. A charge has values only if r²SCAN leaves no loose electron, hole or spin in the film in at least half of the cells, though the film's own bonds may take up or give a pair of electrons. A level under 0 or over the gap lies in a band. Two of the film's atoms count as bonded up to 0.33 Å over their covalent radii's sum, unless both are Si, Ge, B or P and they share two or more N, O or C neighbours. A bond is listed as broken or made only if their distance also changes by over 0.5 Å, and a metal's contacts with metals, Si or Ge aren't listed.", "stablest_charge_at_mid-gap": {"r²SCAN": "+3", "r²SCAN+rVV10": "+3", "PBEsol": "+3", "HSE06": "+3", "DD-PBE0": "+3"}, "its_mean_energy_of_solution_eV": {"from_its_crystal": {"r²SCAN": -6.6, "r²SCAN+rVV10": -6.77, "PBEsol": -6.61}, "from_the_free_atom": {"r²SCAN": -10.19, "r²SCAN+rVV10": -10.5, "PBEsol": -10.42, "HSE06": -10.88, "DD-PBE0": -10.91}}, "references'_moments_μB": {"the_free_atom": 1.0}, "methods_agree_on": {"the_sign_from_its_crystal": true, "the_sign_from_the_free_atom": true}, "by_charge": {"+3": {"mean_from_its_crystal_eV": {"r²SCAN": -6.6, "r²SCAN+rVV10": -6.77, "PBEsol": -6.61}, "mean_from_the_free_atom_eV": {"r²SCAN": -10.19, "r²SCAN+rVV10": -10.5, "PBEsol": -10.42, "HSE06": -10.88, "DD-PBE0": -10.91}, "r²SCAN_lowest_sites": {"cell 2": {"from_its_crystal_eV": -7.33, "charge_correction_in_that_eV": 0.75, "film's_bonds_changed": {"broken": {"Zn–O": 6, "Sn–O": 4}, "made": {"Sn–O": 3, "Zn–O": 7}}, "neighbours_Å": "O 1.78, O 1.83, O 1.83, O 1.87, O 1.92", "guest's_Bader_charge_e": 2.59, "cell's_moment_μB": 0, "atoms_within_3.6_Å_of_the_guest_xyz": "O 0.87 -1.54 -0.22; O -0.92 -0.39 -1.53; O -1.23 -0.08 1.36; O 1.65 0.56 0.67; O -0.38 1.88 -0.06; Sn 0.44 -1.85 -2.12; Sn -2.19 1.71 0.98; Sn 1.39 2.50 1.22; Zn 1.10 -2.96 1.13; O 0.49 -1.93 2.71; Sn -1.51 -1.86 2.44; Sn 3.35 -0.58 0.92; Zn 0.84 -0.20 3.47"}}}}, "charges_with_no_value": {"0": "In r²SCAN an electron lies in the film, away from the guest, in most or all of the cells.", "+1": "In r²SCAN an electron lies in the film, away from the guest, in most or all of the cells.", "+2": "In r²SCAN an electron lies in the film, away from the guest, in most or all of the cells."}, "run_times": ["the guest's starting places, by geometry alone, 2 runs: 4 s each on 4 vCPUs (AMD EPYC).", "relaxations with a learned potential, and not DFT, 16 runs (106 atoms): 5 to 27 s each on one shared H100.", "relaxations at each charge, in r²SCAN at the searches' cutoff, in our DFT code, 2 runs (106 atoms): 574 to 796 s each on 8 vCPUs (AMD EPYC).", "relaxations at each charge, in r²SCAN at the searches' cutoff, in our DFT code, 3 runs (106 atoms): 5 to 127 s each on 4 vCPUs (AMD EPYC, Intel Xeon).", "single points in r²SCAN, then r²SCAN+rVV10, then PBEsol, with the search for lower states, in our DFT code, 4 runs (105 to 106 atoms): 123 to 166 s each on 8 vCPUs (AMD EPYC, AMD EPYC 9755).", "single points in HSE06, then DD-PBE0, with the search for lower states, in our DFT code, 3 runs (105 to 106 atoms): 25 to 37 s each on one H200.", "relaxations of the film with the guest taken out, in r²SCAN at the searches' cutoff, in our DFT code, 3 runs (105 atoms): 139 to 369 s each on 4 vCPUs (AMD EPYC, AMD EPYC 9755).", "single points in r²SCAN, with the search for lower states, in our DFT code, 2 runs (105 atoms): 47 to 97 s each on 8 vCPUs (AMD EPYC 9755).", "single points in HSE06, then DD-PBE0, with the search for lower states, in our DFT code (106 atoms): 27 s on one H100.", "the free atom in r²SCAN, in our DFT code (1 atoms): 227 s on 8 vCPUs (AMD EPYC).", "the free atom in r²SCAN+rVV10, in our DFT code (1 atoms): 298 s on 8 vCPUs (AMD EPYC).", "the free atom in PBEsol, in our DFT code (1 atoms): 52 s on 8 vCPUs (AMD EPYC).", "the free atom in HSE06, in our DFT code (1 atoms): 107 s on 8 vCPUs (AMD EPYC).", "the free atom in DD-PBE0, in our DFT code (1 atoms): 183 s on 8 vCPUs (AMD EPYC).", "the guest's own crystal, relaxed in r²SCAN, in our DFT code (1 atoms): 9 s on 8 vCPUs (AMD EPYC).", "the guest's own crystal, relaxed in r²SCAN+rVV10, in our DFT code (1 atoms): 8 s on 8 vCPUs (AMD EPYC).", "the guest's own crystal, relaxed in PBEsol, in our DFT code (1 atoms): 6 s on 8 vCPUs (AMD EPYC)."]}